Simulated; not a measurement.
{"formula": "LaNi9Ge4", "space_group": "I4/mcm", "property": "Bader charges", "method": {"name": "r²SCAN, with Bader's analysis of the density", "program": "our DFT code", "known_error": "In our tests on over 100 crystals, our DFT code's and VASP's mean charges of an element differed by 0.01 e in the median, and by about 0.3 e at most, in perchlorates, where our DFT code's match a calculation with all the electrons."}, "notes": ["A Bader charge is not an oxidation state: in a salt it's usually smaller, and in an alloy it also counts how the atoms share the space.", "Our own script averages the atoms' charges, and gives any maximum of the density on a bond between two like atoms of a non-metal or metalloid to those atoms.", "Electrons between the atoms, as in an electride, count as an atom's unless the density has a maximum there."], "values": {"mean_charges_e": {"La": 1.61, "Ni": -0.17, "Ge": -0.01}, "mean_basin_volumes_Å3": {"La": 20.2, "Ni": 11.8, "Ge": 14.1}}, "structure": {"cell": {"a": 7.924, "c": 11.67}, "sites": [["La", "4a", 0, 0, 0.25], ["Ni", "4d", 0, 0.5, 0], ["Ni", "16k", 0.0668, 0.2055, 0], ["Ni", "16l", 0.1238, 0.6238, 0.3185], ["Ge", "16l", 0.1737, 0.6737, 0.121]], "relaxed_in": "r²SCAN", "starting_structure": "a calculated one from the Materials Project"}, "ground_state": {"method": "r²SCAN", "program": "our DFT code", "energy_above_hull_meV_per_atom": 12, "magnetic_order": "none"}, "run_times": {"this_property": ["Our DFT code, r²SCAN single point with Bader charges (28 atoms, 245 k-points): 50 s on 16 vCPUs (Intel Xeon)."]}}